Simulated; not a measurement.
{"formula": "Li8N2Te", "space_group": "I4_1md", "property": "point defect", "of": {"defect": "interstitial N"}, "method": {"name": "HSE06 supercell at one k-point, with the atoms held where r²SCAN left them after a search in PBEsol, and corrected for its size", "program": "VASP 6.6.1, with our DFT code for the band gap and the permittivities, and pydefect 0.10.1 for the correction"}, "notes": ["Charges from +3 to −3 were calculated, in a supercell of 88 atoms whose images lie 10.1 Å apart. There, at one mean-value k-point, away from Γ, VASP relaxed 24 defect structures with PBEsol, and then, with r²SCAN, the best at each charge that the defect held. A relaxation stops, often at its first step in the second functional, once it is predicted to gain under 4 meV more in the first or 8 meV in the second, and that gain is counted. One that runs out of steps may have up to 50 meV left. The size correction (after Kumagai and Oba) uses a static permittivity of 14.9 to 15.2 by axis.", "Each charge's spin was chosen at a k-point that splits degenerate levels, and in PBEsol unless another came close there, so a higher one may be the true one. Only its likeliest places were calculated, so a lower one may have been missed. Only the nearest neighbours are listed, so longer bonds may be left out.", "The remaining notes are on the crystal's structure and ground state.", "The gap in r²SCAN is typically 20 to 30% too narrow, by our tests."], "caution": "Some of these results are doubtful; see the notes after them.", "structure": {"cell": {"a": 7.167, "c": 10.191}, "sites": [["Li", "4a", 0, 0, 0], ["Li", "4a", 0, 0, 0.4178], ["Li", "8b", 0, 0.1542, 0.1845], ["Li", "16c", 0.1861, 0.2456, 0.5476], ["N", "8b", 0, 0.269, 0.3759], ["Te", "4a", 0, 0, 0.7296]], "relaxed_in": "r²SCAN", "starting_structure": "a calculated one from the Materials Project"}, "values": {"host_band_gap_eV": 3.39, "stable_charges": [1, 0, -1, -3], "further_charges_may_be_stable": true, "transition_levels": [{"charges": "+1/0", "above_valence_band_eV": 1.49, "below_conduction_band_eV": 1.9}, {"charges": "0/-1", "above_valence_band_eV": 2.25, "below_conduction_band_eV": 1.13}, {"charges": "-1/-3", "above_valence_band_eV": 3.04, "below_conduction_band_eV": 0.35}]}, "ground_state": {"method": "r²SCAN", "program": "our DFT code", "energy_above_hull_meV_per_atom": 0, "magnetic_order": "none"}, "notes_on_the_results": {"notes": ["VASP then ran HSE06 on seven of the defect's structures and on the perfect cell, with the atoms held. Those are the states that were stable in r²SCAN or might become so, and the hybrid hasn't tested any other charge. The valence-band top is the perfect cell's highest level, moved by r²SCAN's step from its k-point to the true top, and the gap of 3.4 eV is HSE06's by our DFT code. These values leave out spin–orbit coupling, which narrows the ground state's gap by 0.04 eV.", "As the Fermi level rises through the gap, the defect's charge goes from +1 to 0, then −1, then −3. (+1/0) lies 1.49 eV above the valence-band top and 1.90 eV below the conduction-band bottom. (0/−1) lies 2.25 eV above the valence-band top and 1.13 eV below the conduction-band bottom. (−1/−3) lies 3.04 eV above the valence-band top and 0.35 eV below the conduction-band bottom. It takes more than one electron at once, but there the charge −2 lies 0.01 eV higher, so near that a negative U isn't shown.", "Counting from the valence-band top, the study from r²SCAN's energies, in the same gap, has (+2/+1) at 0.24 eV; (+1/0) at 1.51 eV; (0/−1) at 2.28 eV; (−1/−2) at 2.90 eV; (−2/−3) at 3.16 eV.", "At a charge of −3, it has 7 Li at 1.90 to 1.99 Å, and one Te atom has moved 1.2 Å away from it. At a charge of −1, it has 1 N at 1.48 Å and 1 Li at 1.80 Å, and one N atom has moved 0.7 Å away from it. At a charge of 0, with one unpaired electron and 78% of the atoms' spin on two N, it has 1 N at 1.38 Å. At a charge of +1, with two unpaired electrons and 82% of the atoms' spin on two N, it has 1 N at 1.28 Å.", "At a charge of +2, HSE06 leaves a force of 2.2 eV/Å, net of any in the perfect cell, on an atom of a localised state that misses being stable by 0.10 eV, so that state might gain up to some tenths of an eV by relaxing.", "HSE06 often makes so wide a gap too narrow, by a few tenths of an eV or, in the widest, by over 2 eV, so levels may lie further from one edge or both than is given, and one just inside the true gap may be missed."], "on_the_method": {"known_error": "This sort of defect wasn't checked systematically, but donors' levels deeper than 0.1 eV were 0.3 eV from measured ones on average, and anion vacancies' 0.5 eV."}}, "run_times": {"this_property": ["Our DFT code, r²SCAN single point (22 atoms, 75 k-points): 12 s on 4 vCPUs (AMD EPYC).", "Our DFT code, HSE06 single point with band energies (22 atoms, 75 k-points, bands at 4 k-points): 1.8 min on 16 vCPUs (AMD EPYC).", "Our DFT code, r²SCAN single point with band energies (22 atoms, 75 k-points, bands at 4 k-points): 11 s on 4 vCPUs (AMD EPYC).", "Our DFT code, r²SCAN DFPT Γ-point phonons, permittivity and Born charges with their ground state (22 atoms, 75 k-points, further k-points of its own for the field's response): 39 s on 16 vCPUs (AMD EPYC).", "pydefect, finite-size charge corrections, 34 runs: 2 to 3 s each on 4 vCPUs (AMD EPYC), summing to 81 s.", "Its runs, timed or not, include those on the perfect crystal, and the semilocal search for the defect's structures."]}}